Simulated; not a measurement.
{"title": "Selective deposition: binding and first reactions of tBuCOOH [pivalic acid] on bare Ru(0001)", "notation": "A star marks what is bound to the surface.", "series": [{"series": "Selective deposition: tBuCOOH [pivalic acid] on each surface", "what_changes": "the surface"}, {"series": "Selective deposition: each inhibitor on bare Ru(0001)", "what_changes": "the inhibitor"}], "method": {"slab": "The slab was cut from the bulk crystal, with 4 atomic layers. The lowest 2 are held at the bulk's places. For this record DFT relaxed all but the 32 held atoms of the slab's 64 (Ru₆₄), in a periodic cell of 10.79 by 10.79 Å at 120° (1.01 nm²) that is 27.5 Å high.", "dft": "Plane-wave PAW DFT, with a cutoff of 540 eV (around which the plane waves fade out), a 3×3 mesh of k-points shifted from Γ by 0.5 and 0.5 of a step, Gaussian smearing of 0.2 eV and a dipole correction. Each gas is one molecule in a box, at the same cutoff. Structures were converged on r²SCAN+rVV10's own forces, to 0.03 eV/Å unless a doubt says otherwise, by our optimiser, in which a learned potential only chooses the next point. Each energy is then a single point with a search for lower electronic states, magnetic ones included. The values in optB88-vdW, rev-vdW-DF2 and RPBE are such single points on r²SCAN+rVV10's structures, and not those methods' own minima or saddles. RPBE has no dispersion term, so can put a state that dispersion binds, as it does a large adsorbed molecule, far too high.", "search_for_poses": "Poses of the whole molecule were proposed by the learned potential PET-MAD-S 1.6.0 and another learned potential, from 240 starts and by brief heating. DFT relaxed 6 of the lowest. The bound state is the lowest that stayed whole, of those and of the reactions' own starts, and a lower one may exist.", "search_for_reactions": "The sorts of reaction were chosen by rule, from the molecule's groups and the face's sites. Each was searched with the potential PET-MAD (PET-MAD-S 1.6, learned from r²SCAN without spin), with D3(BJ) added, from many docked starts at a few sites of each kind and from the lowest poses, by climbing from half-made bonds and by driving them. DFT followed the likeliest paths of the likeliest sorts, going by their tops and by how firmly their products are held. A product is its own path's, and a lower one may lie at another site. A saddle has a negative curvature in DFT, and was followed down on both sides. No barrier was searched for between the gas, the bound state and a path's own start. A lower path, or another reaction altogether, may exist.", "warnings": "The optimiser's points go through the program's interface for dynamics, which can warn of a trajectory's energy whenever the search jumps to an unrelated structure. A real change of electronic state at a given structure shows against its single point, and is then listed as a doubt.", "states": "All of these are r²SCAN+rVV10's, unless a key names another method. An atom's number is its place in the cell, and a bonded neighbour is any atom within about 1.3 times the sum of the covalent radii, which at a saddle can be a mere contact. Energies count from the surface before the step, with any arriving gas far away. An imaginary wavenumber is from DFT's curvature along a direction that the optimiser's model gave, so its size is a lower limit. Where a molecule has no bound empty level, its LUMO is a state of its box. A d band's centre is taken from 10 eV below the Fermi level to 5 eV above. The dipole is the whole cell's, and is positive where its positive end is on top. Lists of vibrations hold the other atoms still, and so can give a smaller imaginary one. Positions are those of the molecule and the atoms that hold it, with the vacuum along +z."}, "known_errors": ["This method's transition states missed our check against measurements: r²SCAN+rVV10 put 18 of 19, mostly of small molecules on silicon and metals, lower against the gas than experiments do, and was off by 0.38 eV on average (76% of their mean size, or 3.7 decades in a rate at 250 °C), and rev-vdW-DF2 by 0.30 eV (59%). A second check judged r²SCAN+rVV10's mean errors by pass marks that we fixed beforehand. Its measurements are mostly of small molecules, and its desorptions mostly of weakly bound ones, near 200 K. The 55 free-energy barriers to desorption from metals were 22% off, mostly too high, which passes, but is no better than guessing one value for all (rev-vdW-DF2 was 30% off, mostly too low, and misses). Without Au and Ag r²SCAN+rVV10's error is 32%, which would miss. The 31 on bare oxides and graphite were 18% off, which passes (rev-vdW-DF2 was 29% off, and misses). The 20 prefactors of desorption were 1.5 decades off, mostly too high, which only just passes, but is no better than guessing one value for all. The 16 free-energy barriers to a first reaction on metals were 26% off, mostly too low, which misses (rev-vdW-DF2 was 26% off, mostly too low, and misses). The 14 free-energy barriers to a layer's decomposition on metals were 51% off, mostly too high, which misses, and is no better than guessing one value for all (rev-vdW-DF2 was 50% off, and misses). The worst was four times too high, in a perfect layer that left its fragments no free site, and 3 more layers gave no value. The 10 chances that a precursor reacts at a collision were 4.2 decades off, too high in 8, which misses, and is no better than guessing one value for all (rev-vdW-DF2 was 4.0 decades off, too high in 8, and misses). About half of those references are our estimates from the dose that saturates a face, whereas the calculation is for its best site. The 12 chances that H₂ or CH₄ reacts at a collision with a metal were 1.6 decades off, too high in 12, which passes (rev-vdW-DF2 was 1.0 decades off, too high in 10, and passes). The 43 full layers' densities were 27% off, which misses. On metals the outcome was right for 42 of 43 molecules that react on heating, and 18 of 27 that leave whole, which misses. Another 5 of its slowest cases hadn't ended. No rate was checked for a precursor of Mo, Ru or Hf, on a native oxide, or for any precursor on a layer.", "In r²SCAN+rVV10, 39 bound states moved by 0.02 eV on average (1% of the binding), and by 0.2 eV at most. The tops of 34 fastest reactions moved by 0.11 eV (11% of the barrier): four were lower by 0.1 to 0.5 eV, and three were higher, the worst by 0.8 and 1.2 eV. Once a slower reaction's top fell by 0.5 eV, which made it the fastest. Both searches share their potentials and their rules for sites, so they can miss the same path.", "Outside the rates, energies are electronic ones, extrapolated to no smearing, with no zero-point, thermal or entropy terms and no spin–orbit coupling. They hold for this slab and coverage, and the slab's size wasn't varied for this case.", "The face is one ideal slab, without steps, defects or impurities other than any that its description names, and it carries one such molecule in each cell.", "These are calculated steps on ideal slabs, and no forecast of whether or where a film grows, even where the methods agree. A rule that we built on such steps called 22 of 50 published cases of selective deposition rightly (44%), where always saying “no selectivity” gets 25."], "binding": {"value": {"quantity": "adsorption energy, which is negative where it binds. With its sign turned it's the barrier to desorption, if none lies in the way of adsorption", "eV": {"r²SCAN+rVV10": -1.27, "optB88-vdW": -1.12, "rev-vdW-DF2": -1.05, "RPBE": -0.14}, "agreement": "The slab's 3 methods with dispersion agree on the sign, and span 0.22 eV, or 17% of r²SCAN+rVV10's value. RPBE, without dispersion, has the same sign as r²SCAN+rVV10."}, "relaxed_poses_above_the_lowest_in_r²SCAN+rVV10_eV": "0.00, 0.00, 0.01, 0.01, 0.02, 0.04. These are the relaxations' own energies, before any search for a lower magnetic state.", "held_by": "1 bond between its O and the face's Ru", "shortest_distances_Å": {"its O to the face's Ru": 2.13}, "its_most_stretched_bond": "O–H, by 4%", "states": {"the surface alone": {"bonded_neighbours_Å": {"Ru49": "9 Ru at 2.57 to 2.70", "Ru50": "9 Ru at 2.57 to 2.70"}, "bader_charges_e": {"Ru49": -0.06, "Ru50": -0.06}, "work_function_eV": 5.15, "d_band_centres_from_the_fermi_level_eV": {"Ru49": -1.65, "Ru50": -1.65}, "dipole_e_Å": 0.02}, "the free molecule": {"bonded_neighbours_Å": {"O70": "C69 1.20", "H81": "O71 0.97"}, "bader_charges_e": {"O70": -1.23, "H81": 0.59}, "homo_lumo_gap_eV": {"r²SCAN+rVV10": 5.91}}, "the bound molecule": {"bonded_neighbours_Å": {"Ru49": "O70 2.13, 9 Ru at 2.60 to 2.73", "Ru50": "9 Ru at 2.55 to 2.73", "O70": "C69 1.24, Ru49 2.13", "H81": "O71 1.00"}, "bader_charges_e": {"Ru49": 0.15, "Ru50": -0.1, "O70": -1.23, "H81": 0.55, "sum over the atoms from the gas": -0.05}, "work_function_eV": 4.12, "dipole_e_Å": 0.59}}, "vibrations": {"method": "r²SCAN+rVV10, harmonic, with imaginary wavenumbers written as negative", "moving_atoms": "C5H10O2", "zero_point_energy_less_the_reactants_eV": -0.01, "wavenumbers_per_cm": [3123, 3111, 3106, 3104, 3100, 3088, 3030, 3025, 3010, 2956, 1620, 1515, 1495, 1491, 1479, 1475, 1466, 1426, 1393, 1385, 1373, 1258, 1244, 1212, 1188, 1049, 1034, 965, 952, 941, 871, 776, 754, 693, 597, 538, 400, 373, 357, 296, 282, 270, 247, 208, 136, 107, 89, 67, 23, 13, -6]}, "positions_Å": "Ru49 1.35 0.78 12.35; Ru50 -0.02 3.14 12.30; C65 0.95 1.37 17.90; C66 1.92 1.44 16.72; C67 3.01 0.38 16.84; C68 2.56 2.84 16.63; C69 1.19 1.28 15.41; O70 1.74 0.74 14.44; O71 0.00 1.82 15.36; H72 0.45 0.40 17.94; H73 0.19 2.15 17.84; H74 1.51 1.51 18.83; H75 3.54 0.51 17.78; H76 2.58 -0.63 16.83; H77 3.73 0.45 16.02; H78 1.80 3.62 16.53; H79 3.13 3.03 17.55; H80 3.25 2.91 15.79; H81 -0.35 1.78 14.41"}, "reactions": [{"sort": "scission of its O–H bond", "equation": "tBuCOOH → O₂CtBu* + H*, by O–H scission", "reacting_bonds": {"where_the_path's_search_began": "with the molecule's H brought to a Ru atom bonded to nine Ru, and its O to a Ru atom bonded to nine Ru", "bonds_to_break": ["O71–H81"], "pairs_that_the_search_drew_together": ["H81–Ru54", "O70–Ru49"]}, "outcome": "One saddle was found on the path. The product has a lower form, which a learned potential found and DFT relaxed, and the way to it wasn't calculated. The reaction energy is that form's.", "values": [{"quantity": "barrier, from the bound molecule to the highest saddle", "eV": {"r²SCAN+rVV10": 0.37, "optB88-vdW": 0.42, "rev-vdW-DF2": 0.39, "RPBE": 0.58}, "agreement": "The slab's 3 methods with dispersion span 0.05 eV, or 14% of r²SCAN+rVV10's value."}, {"quantity": "energy of the highest saddle, from the reactants apart", "eV": {"r²SCAN+rVV10": -0.9, "optB88-vdW": -0.7, "rev-vdW-DF2": -0.66, "RPBE": 0.44}, "agreement": "The slab's 3 methods with dispersion agree on the sign, and span 0.24 eV, or 27% of r²SCAN+rVV10's value. RPBE, without dispersion, has the opposite sign to r²SCAN+rVV10."}, {"quantity": "reaction energy with all the products on the surface, from the reactants apart", "eV": {"r²SCAN+rVV10": -2.4, "optB88-vdW": -2.11, "rev-vdW-DF2": -2.06, "RPBE": -0.95}, "agreement": "The slab's 3 methods with dispersion agree on the sign, and span 0.34 eV, or 14% of r²SCAN+rVV10's value. RPBE, without dispersion, has the same sign as r²SCAN+rVV10."}], "states": [{"state": "the path's start", "is": "a minimum", "energy_eV": -1.27, "lengths_Å": {"O71–H81": 1.0, "H81–Ru54": 2.55, "O70–Ru49": 2.14}, "bonded_neighbours_Å": {"Ru49": "O70 2.14, 9 Ru at 2.61 to 2.73", "Ru54": "9 Ru at 2.56 to 2.73", "O70": "C69 1.24, Ru49 2.14", "O71": "H81 1.00, C69 1.31", "H81": "O71 1.00"}, "bader_charges_e": {"Ru49": 0.15, "Ru54": -0.1, "O70": -1.23, "O71": -1.19, "H81": 0.55, "sum over the atoms from the gas": -0.04}, "work_function_eV": 4.12, "dipole_e_Å": 0.59}, {"state": "the saddle", "is": "a saddle", "energy_eV": -0.9, "lengths_Å": {"O71–H81": 1.26, "H81–Ru54": 1.98, "O70–Ru49": 2.12}, "imaginary_wavenumber_per_cm": 1131, "bonded_neighbours_Å": {"Ru49": "O70 2.12, 9 Ru at 2.60 to 2.74", "Ru54": "H81 1.98, O71 2.39, 9 Ru at 2.57 to 2.77", "O70": "C69 1.25, Ru49 2.12", "O71": "H81 1.26, C69 1.30, Ru54 2.39", "H81": "O71 1.26, Ru54 1.98, Ru50 2.00"}, "bader_charges_e": {"Ru49": 0.19, "Ru54": 0.07, "O70": -1.21, "O71": -1.15, "H81": 0.24, "sum over the atoms from the gas": -0.31}, "work_function_eV": 4.26, "dipole_e_Å": 0.51, "other_bonds_since_the_reactants": "Ru50–H81 formed"}, {"state": "the path's end", "is": "a minimum", "energy_eV": -2.23, "lengths_Å": {"O71–H81": 3.09, "H81–Ru54": 1.89, "O70–Ru49": 2.12}, "bonded_neighbours_Å": {"Ru49": "O70 2.12, 9 Ru at 2.59 to 2.73", "Ru54": "H81 1.89, O71 2.33, 9 Ru at 2.61 to 2.76", "O70": "C69 1.25, Ru49 2.12", "O71": "C69 1.30, Ru53 2.20, Ru54 2.33", "H81": "Ru55 1.88, Ru54 1.89, Ru50 1.90"}, "bader_charges_e": {"Ru49": 0.19, "Ru54": 0.17, "O70": -1.2, "O71": -1.2, "H81": -0.28, "sum over the atoms from the gas": -0.87}, "work_function_eV": 4.32, "dipole_e_Å": 0.47, "other_bonds_since_the_reactants": "Ru50–H81, Ru53–O71, Ru54–O71 and Ru55–H81 formed"}, {"state": "the settled product", "bonded_neighbours_Å": {"Ru49": "O70 2.08, 9 Ru at 2.59 to 2.74", "Ru54": "H81 1.89, 9 Ru at 2.56 to 2.73", "O70": "C69 1.27, Ru49 2.08", "O71": "C69 1.27, Ru53 2.08", "H81": "Ru54 1.89, Ru59 1.91, Ru55 1.91"}, "bader_charges_e": {"Ru49": 0.21, "Ru54": 0.06, "O70": -1.2, "O71": -1.2, "H81": -0.3}, "work_function_eV": 4.48, "dipole_e_Å": 0.38}], "vibrations_at_its_top": {"method": "r²SCAN+rVV10, harmonic, with imaginary wavenumbers written as negative", "moving_atoms": "C5H10O2", "zero_point_energy_less_the_reactants_eV": -0.2, "wavenumbers_per_cm": [3121, 3110, 3107, 3105, 3098, 3083, 3029, 3024, 3007, 1559, 1513, 1493, 1490, 1478, 1472, 1465, 1420, 1389, 1379, 1335, 1243, 1226, 1215, 1048, 1037, 964, 958, 950, 941, 897, 813, 767, 668, 596, 543, 409, 379, 374, 305, 294, 270, 264, 211, 173, 146, 131, 92, 40, 18, 16, -1135]}, "positions_Å": {"the saddle": "Ru49 1.35 0.77 12.34; Ru50 -0.05 3.13 12.32; Ru54 2.72 3.12 12.32; C65 2.01 2.61 17.45; C66 2.58 1.54 16.51; C67 2.21 0.14 16.99; C68 4.11 1.69 16.42; C69 2.06 1.77 15.10; O70 1.60 0.82 14.44; O71 2.19 2.98 14.64; H72 0.92 2.54 17.50; H73 2.28 3.61 17.12; H74 2.40 2.45 18.45; H75 2.61 -0.01 18.00; H76 1.13 0.00 17.02; H77 2.64 -0.62 16.33; H78 4.39 2.69 16.08; H79 4.55 1.51 17.40; H80 4.53 0.96 15.72; H81 1.35 3.23 13.74", "the settled product": "Ru49 1.35 0.78 12.33; Ru53 4.04 0.79 12.33; Ru54 2.69 3.14 12.30; Ru55 1.33 5.46 12.32; Ru59 4.06 5.46 12.32; C65 1.83 2.06 16.94; C66 2.66 0.84 16.51; C67 1.98 -0.46 16.96; C68 4.07 0.93 17.08; C69 2.69 0.83 14.99; O70 1.57 0.81 14.39; O71 3.81 0.83 14.40; H72 0.81 1.99 16.55; H73 2.28 2.99 16.59; H74 1.79 2.09 18.03; H75 1.92 -0.47 18.05; H76 0.97 -0.53 16.55; H77 2.54 -1.33 16.64; H78 4.58 1.84 16.75; H79 4.02 0.94 18.17; H80 4.68 0.08 16.76; H81 2.70 4.67 13.40"}}, {"sort": "scission of one of its C–H bonds", "equation": "tBuCOOH → C₅H₉O₂* + H*, by C–H scission", "reacting_bonds": {"where_the_path's_search_began": "at a C bonded to one C and three H, with the molecule's H brought to a Ru atom bonded to nine Ru, and its C to a Ru atom bonded to nine Ru", "bonds_to_break": ["C65–H72"], "pairs_that_the_search_drew_together": ["H72–Ru51", "C65–Ru56"]}, "outcome": "One saddle was found on the path.", "values": [{"quantity": "barrier, from the bound molecule to the highest saddle", "eV": {"r²SCAN+rVV10": 0.87, "optB88-vdW": 1.05, "rev-vdW-DF2": 0.95, "RPBE": 1.53}, "agreement": "The slab's 3 methods with dispersion span 0.18 eV, or 21% of r²SCAN+rVV10's value."}, {"quantity": "energy of the highest saddle, from the reactants apart", "eV": {"r²SCAN+rVV10": -0.41, "optB88-vdW": -0.07, "rev-vdW-DF2": -0.1, "RPBE": 1.39}, "agreement": "The slab's 3 methods with dispersion agree on the sign, and span 0.34 eV, or 83% of r²SCAN+rVV10's value. RPBE, without dispersion, has the opposite sign to r²SCAN+rVV10."}, {"quantity": "reaction energy with all the products on the surface, from the reactants apart", "eV": {"r²SCAN+rVV10": -1.12, "optB88-vdW": -0.63, "rev-vdW-DF2": -0.71, "RPBE": 0.98}, "agreement": "The slab's 3 methods with dispersion agree on the sign, and span 0.49 eV, or 44% of r²SCAN+rVV10's value. RPBE, without dispersion, has the opposite sign to r²SCAN+rVV10."}], "states": [{"state": "the saddle", "is": "a saddle", "energy_eV": -0.41, "lengths_Å": {"C65–H72": 1.55, "H72–Ru51": 3.24, "C65–Ru56": 2.31}, "imaginary_wavenumber_per_cm": 1010, "bonded_neighbours_Å": {"Ru51": "O70 2.20, 9 Ru at 2.57 to 2.76", "Ru56": "H72 1.67, C65 2.31, 9 Ru at 2.64 to 2.76", "C65": "H73 1.09, H74 1.09, C66 1.55, Ru56 2.31", "H72": "Ru56 1.67"}, "bader_charges_e": {"Ru51": 0.14, "Ru56": 0.06, "C65": -0.18, "H72": -0.04, "sum over the atoms from the gas": -0.23}, "work_function_eV": 4.09, "dipole_e_Å": 0.6, "other_bonds_since_the_reactants": "Ru51–O70 formed"}, {"state": "the path's end", "is": "a minimum", "energy_eV": -1.12, "lengths_Å": {"C65–H72": 2.7, "H72–Ru51": 3.25, "C65–Ru56": 2.15}, "bonded_neighbours_Å": {"Ru51": "O70 2.29, 9 Ru at 2.60 to 2.76", "Ru56": "H72 1.85, C65 2.15, 9 Ru at 2.59 to 2.82", "C65": "H74 1.11, H73 1.15, C66 1.58, Ru56 2.15, Ru60 2.48", "H72": "Ru56 1.85, Ru52 1.86, Ru53 1.88"}, "bader_charges_e": {"Ru51": 0.12, "Ru56": 0.18, "C65": -0.26, "H72": -0.27, "sum over the atoms from the gas": -0.64}, "work_function_eV": 4.18, "dipole_e_Å": 0.55, "other_bonds_since_the_reactants": "Ru51–O70, Ru52–H72, Ru53–H72, Ru56–H72, Ru60–C65 and Ru60–H73 formed"}]}], "rates": {"about": "Rates are by transition-state theory, from each named method's energies on r²SCAN+rVV10's structures, with a value for each temperature. The spread is the range of the methods' logarithms. rev-vdW-DF2 and optB88-vdW are close kin, so their agreement shows little. Gases are ideal, with their translation, rigid rotation, symmetry number and spin. Calculated vibrations are r²SCAN+rVV10's harmonic ones, of the whole molecule and of the surface's light atoms that it engages. A small imaginary one counts as real, and any under 50 cm⁻¹ is raised to that. Estimated vibrations come from a rule of ours, which turns a gas's rigid motions into soft vibrations and is fitted to calculated ones, so their prefactors are only typical ones. On 919 calculated states, most of them outside that fit, it misses the free energy's thermal part by 12% on average (about 13-fold in a rate at 280 °C), and by far more with bulky ligands, so it's shifted to match a like calculated state where there is one. Every site is taken to cover 0.2 nm², to match the calculated one, to ignore its neighbours and to trap each molecule that strikes it while it's empty. Desorption follows from that by detailed balance. “At once” marks a constant over kT/h, about 10¹³ s⁻¹, where this theory fails and no spread is given. A reaction's rate is how fast an unreacted site is converted for good, if that were its only reaction. A product can fall back until its by-product leaves, or until a further step uses it up, which is assumed to take a second. Only the time that a site spends unreacted is counted, so a rate can exceed that step's. An H atom that splits off an arriving molecule on a metal is assumed not to return. The rate includes the wait for a molecule, so it can't exceed the collisions, and methods that all reach that limit may still differ on the barrier. Tunnelling, other conformers and a weakly bound molecule's free gliding are left out, so the spread isn't the whole error. These are single steps on an ideal face, and not rates of growth.", "celsius": [150, 250, 350, 450], "gas_pressure_Pa": 10, "log10_collisions_with_a_site_per_second": [4.4, 4.4, 4.3, 4.3], "the_whole_molecule": {"vibrations": "calculated", "entropy_of_adsorption_J_per_mol_K_at_250_C_and_1_bar": -177, "desorption": {"log10_prefactor_per_second_at_250_C": 17.4, "arrhenius_activation_energy_eV_at_250_C": {"r²SCAN+rVV10": 1.21, "rev-vdW-DF2": 0.99, "optB88-vdW": 1.06}, "log10_rate_constant_per_second": {"r²SCAN+rVV10": [3.0, 5.8, 7.6, 8.9], "rev-vdW-DF2": [5.6, 7.9, 9.4, 10.5], "optB88-vdW": [4.8, 7.2, 8.8, 10.0], "spread": [2.6, 2.1, 1.8, 1.6]}}, "log10_share_of_sites_taken_if_it_did_not_react": {"r²SCAN+rVV10": [0.0, -1.4, -3.3, -4.6], "rev-vdW-DF2": [-1.2, -3.5, -5.1, -6.2], "optB88-vdW": [-0.5, -2.9, -4.5, -5.7], "spread": [1.2, 2.1, 1.8, 1.6]}}, "reactions": [{"equation": "tBuCOOH → O₂CtBu* + H*, by O–H scission", "note": "By r²SCAN+rVV10 at 450 °C its H could return within a second, so its rate holds only if that H is carried off.", "vibrations": "calculated", "over_its_transition_state_from_the_bound_molecule": {"log10_prefactor_per_second_at_250_C": 12.9, "arrhenius_activation_energy_eV_at_250_C": {"r²SCAN+rVV10": 0.22, "rev-vdW-DF2": 0.24, "optB88-vdW": 0.27}, "log10_rate_constant_per_second": {"r²SCAN+rVV10": [10.3, 10.8, 11.1, 11.4], "rev-vdW-DF2": [10.0, 10.6, 11.0, 11.2], "optB88-vdW": [9.7, 10.3, 10.7, 11.0], "spread": [0.6, 0.5, 0.4, 0.4]}}, "log10_reverse_rate_constant_per_second": {"r²SCAN+rVV10": [-4.0, -0.7, 1.6, 3.3], "rev-vdW-DF2": [-2.7, 0.4, 2.5, 4.0], "optB88-vdW": [-2.9, 0.2, 2.4, 3.9], "spread": [1.3, 1.1, 0.9, 0.7]}, "log10_chance_that_a_colliding_molecule_reacts_before_it_leaves": {"r²SCAN+rVV10": [0.0, 0.0, 0.0, 0.0], "rev-vdW-DF2": [0.0, 0.0, 0.0, -0.1], "optB88-vdW": [0.0, 0.0, 0.0, 0.0], "spread": [0.0, 0.0, 0.0, 0.1]}, "log10_rate_per_site_per_second_if_it_were_the_only_reaction": {"r²SCAN+rVV10": [4.4, 4.4, 4.3, 4.3], "rev-vdW-DF2": [4.4, 4.4, 4.3, 4.2], "optB88-vdW": [4.4, 4.4, 4.3, 4.2], "spread": [0.0, 0.0, 0.0, 0.1]}}, {"equation": "tBuCOOH → C₅H₉O₂* + H*, by C–H scission", "note": "By r²SCAN+rVV10 at 150 °C its H could return within a second, so its rate holds only if that H is carried off.", "vibrations": "calculated and estimated", "over_its_transition_state_from_the_bound_molecule": {"log10_prefactor_per_second_at_250_C": 12.9, "log10_rate_constant_per_second": {"r²SCAN+rVV10": [4.4, 6.0, 7.1, 7.9], "rev-vdW-DF2": [3.4, 5.2, 6.4, 7.3], "optB88-vdW": [2.3, 4.3, 5.7, 6.7], "spread": [2.1, 1.7, 1.4, 1.2]}}, "log10_rate_per_site_per_second_if_it_were_the_only_reaction": {"r²SCAN+rVV10": [4.1, 4.2, 3.7, 3.3], "rev-vdW-DF2": [2.1, 1.7, 1.4, 1.2], "optB88-vdW": [1.7, 1.4, 1.1, 1.0], "spread": [2.4, 2.8, 2.6, 2.3]}}]}, "run_times": ["placing of the adsorbate's starts, by geometry alone: 5 s on 4 vCPUs (Intel Xeon).", "relaxations with a learned potential, and not DFT, 2 runs (81 atoms): 1 to 23 s each on one shared H100.", "anneals by molecular dynamics, and relaxations with a learned potential, and not DFT, 3 runs (81 atoms): 24 to 26 s each on one shared H100.", "search for poses with the learned potential PET-MAD-S 1.6.0 and D3 (81 atoms): 839 s on 16 vCPUs (AMD EPYC).", "r²SCAN+rVV10 relaxation, with the learned potential PET-MAD choosing the steps, 9 runs (64 to 81 atoms): 103 to 335 s each on 16 vCPUs (AMD EPYC, Intel Xeon).", "r²SCAN+rVV10 single point, with a search for lower electronic states, 10 runs (64 to 81 atoms): 755 to 1,124 s each on 16 vCPUs (AMD EPYC).", "r²SCAN+rVV10 relaxation of a molecule in the DFT code, with the learned potential PET-MAD choosing the steps (17 atoms): 30 s on 8 vCPUs (AMD EPYC).", "r²SCAN+rVV10 single point of a molecule in the DFT code, with a search for lower electronic states (17 atoms): 34 s on 8 vCPUs (AMD EPYC).", "search for the step's paths with the learned potential PET-MAD and D3(BJ), 2 runs (81 atoms): 1,554 to 1,715 s each on 16 vCPUs (AMD EPYC, Intel Xeon).", "r²SCAN+rVV10 search for saddles and their ends in the DFT code, with the learned potential PET-MAD choosing the steps, 2 runs (81 atoms): 3,893 to 3,901 s each on 16 vCPUs (AMD EPYC).", "rev-vdW-DF2 single point, with a search for lower electronic states, 3 runs (64 to 81 atoms): 224 to 466 s each on 16 vCPUs (AMD EPYC).", "optB88-vdW single point, with a search for lower electronic states, 3 runs (64 to 81 atoms): 247 to 410 s each on 16 vCPUs (AMD EPYC, Intel Xeon).", "RPBE single point, with a search for lower electronic states, 3 runs (64 to 81 atoms): 226 to 496 s each on 16 vCPUs (AMD EPYC).", "rev-vdW-DF2 single point of a molecule in the DFT code, with a search for lower electronic states (17 atoms): 20 s on 8 vCPUs (AMD EPYC).", "optB88-vdW single point of a molecule in the DFT code, with a search for lower electronic states (17 atoms): 22 s on 8 vCPUs (AMD EPYC).", "RPBE single point of a molecule in the DFT code, with a search for lower electronic states (17 atoms): 13 s on 8 vCPUs (AMD EPYC).", "rev-vdW-DF2 single points on 3 structures in the DFT code, with a search for lower electronic states, 2 runs (81 atoms): 1,504 to 1,646 s each on 16 vCPUs (AMD EPYC).", "optB88-vdW single points on 3 structures in the DFT code, with a search for lower electronic states, 2 runs (81 atoms): 1,383 to 1,457 s each on 16 vCPUs (AMD EPYC).", "RPBE single points on 3 structures in the DFT code, with a search for lower electronic states, 2 runs (81 atoms): 1,180 to 1,607 s each on 16 vCPUs (AMD EPYC).", "r²SCAN+rVV10 force constants by finite differences in the DFT code, 6 runs (81 atoms): 2,485 to 3,714 s each on 16 vCPUs (AMD EPYC, Intel Xeon).", "r²SCAN+rVV10 force constants by finite differences in the DFT code (17 atoms): 604 s on 8 vCPUs (AMD EPYC)."]}